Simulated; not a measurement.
{"step": "Rh(Me-amd)* → Rh(CH3NC(CH2)NCH3)* + H*", "abbreviations": {"Me-amd": "N,N'-dimethylacetamidinate, C4H9N2"}, "face": "MnP-type RhSi(011)", "about": "Part of a network of reactions for the thermal atomic layer deposition of RhSi on itself. The slab was cut from the crystal at rev-vdW-DF2's lattice (a = 5.570, b = 3.107, c = 6.393 Å), and is 7.0 Å thick, with its lowest 50% of atoms held and Si outermost. In rev-vdW-DF2 it had the lowest surface energy of 38 endings of 9 low-index faces that aren't polar, each in its smallest cell, at chemical potentials midway between those of the film's equilibria with its two neighbouring solids. In rev-vdW-DF2's tests of this slab with Cl, CO and an adatom, a finer k-mesh than the energies' moved an energy of adsorption by up to 0.02 eV (1.2%), and more held layers by 0.05 eV (3.8%), where the percentages are of those energies' mean size. The film is taken to be this form of the crystal, though it may grow in another, or be amorphous.", "method": "Plane-wave PAW DFT in our DFT code. rev-vdW-DF2 made the structures and vibrations, from starts that learned potentials proposed, and r²SCAN+rVV10, optB88-vdW and RPBE are single points on those structures. optB88-vdW is close kin to rev-vdW-DF2, so their agreement shows little, and RPBE has no dispersion, so it binds large fragments too weakly. A star marks what is adsorbed. Each fragment is alone in its cell on a clean face, where a film that grows is crowded and rough. Energies are electronic, with no zero-point energy unless they say so. The slab is Rh48Si48, with its lowest 48 atoms held, in a cell of 1.58 nm² by 25 Å, with a dipole correction. Its k-mesh is 2×2 shifted for structures and 2×2 shifted for energies, which are extrapolated from a Gaussian smearing of 0.2 eV. Each energy had a search for lower electronic states. rev-vdW-DF2's also tested for a magnet, and the other methods have spin only where it found one. Wavenumbers are with the slab held still, so by the reduced mass the stretch of a bond to one of its atoms is too low, by up to about half where that atom is much the lighter. Reactants and products are each at their lowest found, and apart, from runs that aren't among those timed here. Atoms count as bonded within 1.22 times the sum of their covalent radii plus 0.1 Å, and hollows of different stacking aren't told apart.", "search": "The learned potential PET-MAD began 18 scans and 40 guesses with the bonds half made, and refined the lowest, which it also tried at 24 other places. Another learned potential climbed from 32 copies of the lowest tops. DFT tried 3 of the lowest paths, and a lower one may exist. Moves between sites and conformers are taken to be faster than the step. One calculator jumped between all these structures, which is the likely cause of any warning on its trajectory's energy.", "known_errors": ["Against 15 barriers of small molecules on Ru, Rh, Ir and NiAl, derived from measurements (three are those of functionals that match molecular beams, one of them RPBE), the mean absolute error was 0.41 eV (46% of the mean size) in rev-vdW-DF2, 0.50 (55%) in r²SCAN+rVV10, 0.35 (39%) in optB88-vdW and 0.16 (18%) in RPBE. On average rev-vdW-DF2 put the 7 from the gas 0.56 eV (77%) too low, the 5 splittings on the surface 0.29 eV (31%) too low and the 3 recombinations 0.28 eV (22%) too high. In rev-vdW-DF2, 29 differences between them of over 0.2 eV (0.87 on average) were 58% off, and 86% had the right sign. So rev-vdW-DF2 missed our pass mark (0.2 eV and 25%, with differences under 50% off and 85% right in sign). RPBE met it. Trends between faces are barely tested. No measured case had a halogen, a precursor or a large ligand, or was on Mo or a silicide.", "In all 26 whole reactions that were checked against tabulated enthalpies (of metal halides, carbonyls and RuO₄), all four methods put the way from the gaseous precursor to the film too far uphill, by a mean 1.6 to 1.9 eV a molecule (47% to 57% of the mean size). Their spread doesn't show this error, and how it's shared among the steps is unknown.", "A random 162 steps were searched again on PET-MAD alone, about three times as hard and from another seed. In rev-vdW-DF2 its top was over 0.1 eV lower (about 14% of a typical barrier) in 24, and that much higher in 11. Only 10 of the lower ones were converged saddles that lead to the products, and those were at most 0.5 eV lower.", "As a test of the program alone, VASP made r²SCAN+rVV10 single points on the same structures for 1099 steps of smaller fragments without spin. Its barriers differed from our DFT code's by a mean 0.004 eV (0.6% of their mean size), and by at most 0.03."], "outcome": "The top is a saddle that was converged on DFT's forces, with a negative curvature along its mode. DFT relaxations from its two sides gave the structures before and after it. Those could stop at 0.05 eV/Å, so either may be a shelf and no true minimum.", "top_above_the_reactants_eV": {"rev-vdW-DF2": 1.33, "r²SCAN+rVV10": 1.42, "optB88-vdW": 1.34, "RPBE": 1.62, "range": "0.29 eV, 20% of their mean size (0.09 eV without RPBE)"}, "reaction_energy_eV": {"rev-vdW-DF2": 0.24, "r²SCAN+rVV10": 0.15, "optB88-vdW": 0.2, "RPBE": 0.47, "range": "0.32 eV, 121% of their mean size (0.09 eV without RPBE)", "signs": "agree"}, "rates": {"about": "By transition-state theory, at kT/h over the highest in free energy of the top and the two sides, with no tunnelling, diffusion or count of equivalent paths. Where two fragments meet, a constant is per site, and is to be multiplied by both coverages. The adsorbate's atoms vibrate harmonically on a rigid slab, with imaginary modes and those under 50 cm⁻¹ raised to that, which understates the entropy of what is loosely bound.", "°C": [200, 300, 400], "forward": {"rev-vdW-DF2_zero_point_change_to_the_top_eV": -0.17, "rev-vdW-DF2_prefactor_over_the_top_at_300_°C_per_s": "3.5e+11", "log10_rate_constant_per_s": {"rev-vdW-DF2": [-0.9, 1.3, 2.8], "r²SCAN+rVV10": [-1.8, 0.5, 2.2], "optB88-vdW": [-1.0, 1.2, 2.8], "RPBE": [-4.0, -1.2, 0.7], "range": [3.1, 2.5, 2.1], "range_without_RPBE": [0.9, 0.8, 0.6]}}, "backward": {"rev-vdW-DF2_zero_point_change_to_the_top_eV": -0.05, "rev-vdW-DF2_prefactor_over_the_top_at_300_°C_per_s": "4.9e+12", "log10_rate_constant_per_s": {"rev-vdW-DF2": [1.5, 3.5, 4.9], "r²SCAN+rVV10": [-0.4, 1.9, 3.5], "optB88-vdW": [1.0, 3.0, 4.5], "RPBE": [0.9, 3.0, 4.4], "range": [1.9, 1.6, 1.4], "range_without_RPBE": [1.9, 1.6, 1.4]}}}, "in_rev-vdW-DF2": {"apart": {"Rh(Me-amd)*": "Rh to 4 Rh and 2 Si; N to 1 Si", "Rh(CH3NC(CH2)NCH3)*": "Rh to 4 Rh and 2 Si; C to 1 Si; N to 1 Si", "H*": "H to 1 Si"}, "along_the_path": {"before": {"eV_against_the_top_on_the_structures_mesh": -1.32, "parting_C8–H9_Å": 1.1, "bonded": "Rh to 4 Rh and 2 Si; N to 1 Si"}, "top": {"eV_against_the_top_on_the_structures_mesh": 0.0, "parting_C8–H9_Å": 1.8, "bonded": "Rh to 4 Rh and 2 Si; N to 1 Rh; H to 1 Si; N to 1 Si"}, "after": {"eV_against_the_top_on_the_structures_mesh": -0.39, "parting_C8–H9_Å": 3.74, "bonded": "Rh to 4 Rh and 2 Si; N to 1 Rh; H to 1 Si; N to 1 Si"}}, "at_the_top": {"bonds_to_the_slab_Å": {"Rh1–Si(s)": [2.27, 2.35], "Rh1–Rh(s)": [2.66, 2.7, 2.82, 2.95], "N6–Rh(s)": [2.47], "H9–Si(s)": [1.63], "N12–Si(s)": [1.78]}, "own_bonds_Å": {"Rh1–N6": 2.09, "C2–N6": 1.47, "N6–C7": 1.38, "C7–C8": 1.4, "C7–N12": 1.39, "N12–C13": 1.47}, "bader_charge_e": -1.57, "bader_charges_e": {"Rh1": -0.35, "C2": 0.3, "N6": -1.01, "C7": 0.82, "C8": -0.07, "N12": -1.4, "C13": 0.33}, "work_function_eV": {"clean": 4.84, "with_it": 4.32}, "d_band_centre_of_the_bonded_atoms_when_clean_eV": -2.06, "largest_move_of_a_slab_atom_Å": 0.28, "wavenumbers_cm-1": "551i 71 102 121 147 173 177 188 218 261 267 272 291 365 405 447 502 578 625 690 812 834 894 949 1013 1069 1094 1111 1131 1150 1176 1304 1362 1392 1409 1426 1430 1437 1457 1487 2899 2904 2960 2967 3008 3052 3091 3180", "structure_Å": "Rh1 0.00 0.00 0.85; C2 1.60 1.94 2.45; H3 0.76 2.44 1.96; H4 2.51 2.53 2.27; H5 1.40 1.91 3.54; N6 1.71 0.57 1.92; C7 2.72 -0.18 2.46; C8 3.69 0.43 3.26; H9 4.27 1.32 1.81; H10 3.50 1.33 3.83; H11 4.57 -0.14 3.55; N12 2.93 -1.47 1.99; C13 3.64 -2.43 2.84; H14 3.47 -3.44 2.43; H15 4.74 -2.26 2.86; H16 3.26 -2.39 3.87; Si(s) 0.05 0.06 -1.49; Rh(s) 0.20 2.43 -0.81; Rh(s) 0.71 -2.18 -0.79; Rh(s) -1.92 -1.16 -0.57; Rh(s) 2.29 0.48 -0.48; Si(s) -1.79 1.26 0.26; Si(s) 4.35 1.61 0.21; Si(s) 2.92 -1.73 0.23"}}, "run_times": ["a search for a fragment's poses with the learned potential PET-MAD (112 atoms): 1,190 s on 16 vCPUs (AMD EPYC).", "a search for a step's saddles with the learned potential PET-MAD (112 atoms): 1,256 s on 16 vCPUs (Intel Xeon).", "rev-vdW-DF2 search for a saddle and its ends in our DFT code, with the learned potential PET-MAD choosing the steps, 2 runs (112 atoms): 1,083 to 2,697 s each on 16 vCPUs (Intel Xeon).", "rev-vdW-DF2 relaxation of a slab in our DFT code (96 atoms): 34 s on 16 vCPUs (AMD EPYC).", "rev-vdW-DF2 single point on a slab in our DFT code, with a search for lower electronic states, 3 runs (96 to 112 atoms): 30 to 272 s each on 16 vCPUs (AMD EPYC).", "r²SCAN+rVV10 single point on a slab in our DFT code, with a search for lower electronic states, 2 runs (96 to 112 atoms): 138 to 527 s each on 16 vCPUs (AMD EPYC, Intel Xeon).", "optB88-vdW single point on a slab in our DFT code, with a search for lower electronic states, 2 runs (96 to 112 atoms): 26 to 109 s each on 16 vCPUs (AMD EPYC, Intel Xeon).", "RPBE single point on a slab in our DFT code, with a search for lower electronic states, 2 runs (96 to 112 atoms): 19 to 30 s each on 16 vCPUs (AMD EPYC).", "searches for saddles and their ends with a learned potential, and not DFT (112 atoms): 28 s on one shared H100.", "rev-vdW-DF2 force constants of an adsorbate by finite differences in our DFT code, 3 runs (112 atoms): 859 to 1,584 s each on 16 vCPUs (AMD EPYC, Intel Xeon)."]}